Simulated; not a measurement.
{"formula": "CoNi2Sn4", "space_group": "R-3m", "property": "Mössbauer parameters", "of": {"nucleus": "119Sn"}, "method": {"name": "r²SCAN", "program": "dft", "known_error": "In our tests its isomer shifts missed 27 measured ones by 0.12 mm/s on average, and its splittings were typically a quarter off, and too large for tin(II)."}, "notes": ["The parameters are for atoms at rest. Velocities are for the γ ray of 23.87 keV. The splitting has the sign of eQVzz, for the excited level's tabulated quadrupole moment Q of −132 mb (Stone, IAEA, INDC(NDS)-0833, 2021). A site's number counts its element's sites in the structure's order.", "The hyperfine field rests on the calculated magnetic order, leaves out its orbital and dipolar parts, and isn't given as a value. At Sb in Pd₂MnSb it was 15% too large (Phys. Rev. C 13, OSTI 7362589).", "The isomer shift is against CaSnO₃ or SnO₂, from the density at the nucleus by a straight line that is fitted to the measured shifts of 27 sites. How well it ranks similar crystals hasn't been tested.", "Spin–orbit coupling is left out, which can move the gradients at and beside Sn. In our tests it moved some heavy elements' by next to nothing, and Bi's in Bi₂Se₃ by over half.", "The gradients are those of the magnetic state, whose order, uneven filling of the orbitals or slight distortion can give a site a gradient or an asymmetry that the structure's symmetry forbids.", "The remaining notes are on the crystal's structure and ground state.", "r²SCAN puts the magnetic metals Cr, Fe and Co too low in energy beside many of their compounds, so one that has been made can seem unstable, most of all where that element is among its competing phases. r²SCAN puts grey tin, the reference for Sn, about 0.1 eV per atom too far below white tin, the metal (against the real difference in Mehl et al., arXiv:2010.07168). So a metal's formation energy can be about 0.1 eV too high for each Sn atom, as our fit to measured intermetallics also finds, with a wide scatter. That changes its energy above the hull only where elemental Sn is a competing phase.", "r²SCAN can give a metal moments that are too large, or that the real one lacks, and can choose the wrong order."], "values": {"sites": {"Sn1": {"isomer_shift_mm_per_s": 1.92, "quadrupole_splitting_mm_per_s": -0.42, "Vzz_1e21_V_per_m2": 5.07, "asymmetry": 0.06, "Vzz_axis": "along c (towards a neighbouring Ni)", "contact_hyperfine_field_T": null}, "Sn2": {"isomer_shift_mm_per_s": 1.89, "quadrupole_splitting_mm_per_s": -1.22, "Vzz_1e21_V_per_m2": 14.7, "asymmetry": 0.02, "Vzz_axis": "along c", "contact_hyperfine_field_T": null}}, "mean_isomer_shift_mm_per_s": 1.91}, "structure": {"cell": {"a": 4.146, "c": 25.939}, "sites": [["Co", "3a", 0, 0, 0], ["Ni", "6c", 0, 0, 0.0942], ["Sn", "6c", 0, 0, 0.2017], ["Sn", "6c", 0, 0, 0.3797]], "relaxed_in": "r²SCAN", "starting_structure": "a calculated one from the Alexandria database"}, "ground_state": {"method": "r²SCAN", "program": "dft", "energy_above_hull_meV_per_atom": 58, "magnetic_order": "antiferromagnetic"}, "notes_on_the_results": {"notes": ["At Sn1 the calculation gives a contact hyperfine field of size 3.3 T.", "At Sn2 the calculation gives a contact hyperfine field of size 4.4 T.", "By Löwdin's projections, Sn1's valence shell holds 1.45 s and 2.67 p electrons, of which the p orbital along the axis of Vzz holds 0.87 electrons, and the two across it 0.90 each on average; Sn2's valence shell holds 1.52 s and 2.78 p electrons, of which the p orbital along the axis of Vzz holds 0.81 electrons, and the two across it 0.98 each on average. These counts move charge from anions to cations, so they compare only between sites with like neighbours, and to about 0.03 electron. In our tests an imbalance of under 0.2 electron followed the gradient poorly. In a few test crystals an s electron was worth about +3.6 mm/s of shift, and a p electron −0.4.", "The remaining notes are on the crystal's structure and ground state.", "Another structure of this formula, one from Alexandria in space group C2/m, lies 12 meV per atom below the crystal."]}, "run_times": {"this_property": ["r²SCAN single point with electric field gradients, 2 runs (14 atoms, spin-polarised): 47 s (384 k-points) and 95 s (756 k-points) on 16 vCPUs (AMD EPYC).", "r²SCAN single point (14 atoms, 384 k-points, spin-polarised): 57 s on 16 vCPUs (AMD EPYC).", "Together these used 53 vCPU-minutes."]}}